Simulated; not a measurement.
{"formula": "CoMn2Ti2S8", "space_group": "C2/m", "property": "electric field gradients and quadrupole couplings", "method": {"name": "r²SCAN", "program": "dft", "known_error": "In our tests on 74 crystals, none a known magnet or with a U, 83 quadrupole couplings lay typically 10% from the measured ones, but small ones can be far off, and in four salts with nearly degenerate d orbitals Fe's Mössbauer splittings were mostly 1.6 to 3 times too large."}, "notes": ["The gradients are for atoms at rest. Vzz is the tensor's principal value of largest size. A coupling is the size of eQVzz/h, for the isotope's tabulated quadrupole moment Q (Stone, IAEA, INDC(NDS)-0833, 2021). A site's number counts its element's sites in the structure's order.", "The gradients are those of the magnetic state, whose order, uneven filling of the orbitals or slight distortion can give a site a gradient or an asymmetry that the structure's symmetry forbids. Where it makes a site's atoms differ, the largest is given. An NQR line leaves out the hyperfine field of that order, which would split it.", "The remaining notes are on the crystal's structure and ground state.", "Without a U, r²SCAN can turn an insulating sulfide or selenide with moments into a metal, as r²SCAN did GaV₄S₈ in our tests, though most such metals had no gap in HSE06 either.", "r²SCAN can give a metal moments that are too large, or that the real one lacks, and can choose the wrong order."], "caution": "Some of these results are doubtful; see the notes after them.", "structure": {"cell": {"a": 11.128, "b": 6.912, "c": 8.027, "beta": 132.24}, "sites": [["Co", "2a", 0, 0, 0], ["Mn", "4h", 0, 0.2607, 0.5], ["Ti", "4i", 0.2623, 0, 0.0162], ["S", "4i", 0.0261, 0, 0.3254], ["S", "4i", 0.4578, 0, 0.6681], ["S", "8j", 0.2067, 0.2447, 0.17]], "relaxed_in": "r²SCAN", "starting_structure": "a calculated one, made by putting other elements into a structure from the Materials Project or the Crystallography Open Database and relaxing it with the learned potential PET-OMat"}, "values": {"sites": {"Co": {"Vzz_1e21_V_per_m2": 1.68, "asymmetry": 0.02, "Vzz_axis": "at 67° to its shortest bond (to S)", "isotope": "59Co", "quadrupole_coupling_size_MHz": 17.1, "highest_NQR_line_MHz": 3.66}, "Mn": {"Vzz_1e21_V_per_m2": 1.8, "asymmetry": 0.25, "isotope": "55Mn", "quadrupole_coupling_size_MHz": 14.4, "highest_NQR_line_MHz": 4.26}, "Ti": {"Vzz_1e21_V_per_m2": -2.58, "asymmetry": 0.7, "isotope": "49Ti", "quadrupole_coupling_size_MHz": 15.4, "highest_NQR_line_MHz": 3.13}, "S1": {"Vzz_1e21_V_per_m2": -7.36, "asymmetry": 0.4, "isotope": "33S", "quadrupole_coupling_size_MHz": 12.4, "highest_NQR_line_MHz": 6.34}, "S2": {"Vzz_1e21_V_per_m2": -6.94, "asymmetry": 0.06, "isotope": "33S", "quadrupole_coupling_size_MHz": 11.6, "highest_NQR_line_MHz": 5.83}, "S3": {"Vzz_1e21_V_per_m2": 6.61, "asymmetry": 0.41, "isotope": "33S", "quadrupole_coupling_size_MHz": 11.1, "highest_NQR_line_MHz": 5.7}}}, "ground_state": {"method": "r²SCAN", "program": "dft", "energy_above_hull_meV_per_atom": 60, "magnetic_order": "ferromagnetic"}, "notes_on_the_results": {"notes": ["By Löwdin's projections, Co's d orbitals hold 7.73 electrons, and dxy + dx²−y² − (dxz + dyz)/2 − dz² is +0.06, with z along the axis of Vzz. These counts move charge from anions to cations, so they compare only between sites with like neighbours, and to about 0.03 electron. A positive imbalance makes Vzz more positive, but uneven p orbitals, which aren't counted, often outweigh it.", "At Mn, Ti, S1, S2 and S3, a coarser mesh of k-points may change the gradient by up to a quarter, or by 0.04 × 10²¹ V/m² where it is small."]}, "run_times": {"this_property": ["r²SCAN single point with electric field gradients, 2 runs (13 atoms, spin-polarised): 56 s (360 k-points) and 2.1 min (864 k-points) on 16 vCPUs (AMD EPYC).", "r²SCAN single point (13 atoms, 360 k-points, spin-polarised): 59 s on 16 vCPUs (AMD EPYC).", "Together these used 64 vCPU-minutes."]}}